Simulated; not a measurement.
{"formula": "Gd6WO12", "space_group": "R-3", "property": "vacancy", "of": {"defect": "Gd vacancy", "charge": 0}, "method": {"name": "r²SCAN supercell, relaxed in a fixed cell", "program": "dft", "known_error": "In 25 pure metals the vacancy's energy was 0.3 eV from the measured one on average and up to 1.1 eV off, and five vacancies other than O's in compounds with a gap were 0.2 to 1.1 eV too low; no alloy or metallic compound was checked, and of magnetic compounds only two oxides, whose O vacancies were 0.3 and 0.9 eV too high."}, "notes": ["It is in an antiferromagnetic supercell of 114 atoms that repeats every 11.9 Å.", "In the compound the chemical potential of Gd is at most its element's, and wherever it is lower, the vacancy costs less by as much.", "Only the neutral defect was calculated, though in a crystal with a gap a charged one may cost less.", "The values leave out spin–orbit coupling.", "The remaining notes are on the crystal's structure and ground state.", "In a wide-gap oxide of Ti, V, Nb, Ta, Mo or W, the gap in r²SCAN is typically 0 to 15% below the measured edge of absorption, by our tests.", "With spin–orbit coupling a gap in r²SCAN is usually too narrow, so it needn't be nearer the real one than the gap without.", "r²SCAN can choose the wrong magnetic order, or give one to a crystal that really has none."], "caution": "Some of these results are doubtful; see the notes after them.", "values": {"formation_energy_with_its_atom_put_in_its_element_eV": 12.88, "the_same_with_no_atom_moved_eV": 14.86, "element_as": "ferromagnetic hcp Gd (space group P6_3/mmc)", "change_of_net_moment_muB": 6.0}, "structure": {"cell": {"a": 9.896, "c": 9.472}, "sites": [["Gd", "18f", 0.044, 0.2558, 0.6448], ["W", "3a", 0, 0, 0], ["O", "18f", 0.0339, 0.2242, 0.4013], ["O", "18f", 0.0386, 0.1808, 0.8893]], "relaxed_in": "r²SCAN", "starting_structure": "a calculated one from the Materials Project"}, "ground_state": {"method": "r²SCAN", "program": "dft", "energy_above_hull_meV_per_atom": 0, "magnetic_order": "antiferromagnetic"}, "notes_on_the_results": {"notes": ["Relaxing moves the nearest atoms: 6 O by between 0.63 Å inwards and 0.31 Å outwards. The distances that shorten by 0.4 Å or more, to under 3.6 Å, are 1 O–O from 2.75 to 1.34 Å and 1 O–O from 3.86 to 3.44 Å.", "The crystal's gap in r²SCAN is 3.26 eV, and the vacancy leaves 1.0 empty states in it, about 0.9 eV above the valence band. Its filled levels lie up to about 0.2 eV above the valence band.", "Many real oxides, nitrides and halides trap a hole on one or two anions beside a cation's vacancy, and a functional without exact exchange tends to spread it. So such a vacancy's empty levels may lie much deeper in the gap, and nothing here shows that it is a shallow acceptor.", "A learned potential (PET-OMat) gave DFT its first guess, and found no other low minimum by pushing the atoms around this vacancy. Eight further starting structures for DFT had a new bond between two of the vacancy's anions, or one anion moved into the empty site. One of the first kind gave the lowest form. Also relaxed: the same site from a starting structure with bonded anions, 0.12 eV higher (its largest move is O's 0.96 Å, its shortest new contact is O–O at 1.49 Å and its highest filled level lies about 0.6 eV above the valence band); the same site from a starting structure with bonded anions, 0.30 eV higher (its largest move is O's 1.22 Å and its shortest new contact is O–O at 1.34 Å); the same site from its first guess, 0.62 eV higher (its largest move is O's 0.29 Å); the same site from a starting structure with an anion in the empty site, 0.70 eV higher; the same site from a starting structure with an anion in the empty site, 0.95 eV higher; the same site from a starting structure with an anion in the empty site, 1.13 eV higher; the same site from a starting structure with bonded anions, 1.85 eV higher; the same site from a starting structure with an anion in the empty site, 2.94 eV higher."]}, "run_times": {"this_property": ["The learned potential PET-OMat, relaxations of a supercell with a vacancy (113 atoms, 1 defect position): 2.2 min on 16 vCPUs (AMD EPYC).", "r²SCAN relaxation in a fixed cell, 10 runs (4 k-points, spin-polarised): from 2.4 min (114 atoms, 6 steps) to 8.5 min (113 atoms, 22 steps) on 16 vCPUs (AMD EPYC), summing to 46 min.", "r²SCAN single point, 2 runs (19 atoms, spin-polarised): 35 s (24 k-points) and 80 s (72 k-points) on 4 vCPUs (AMD EPYC).", "r²SCAN single point, 4 runs (113 atoms, spin-polarised): from 90 s (4 k-points) to 4.2 min (12 k-points) on 16 vCPUs (AMD EPYC), summing to 10 min.", "Together these used 16 vCPU-hours.", "Its runs, timed or not, include those on the perfect crystal, but not any shared ones behind its element's energy."]}}